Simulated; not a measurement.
{"formula": "YCrNpO6", "space_group": "P-31c", "property": "Mössbauer parameters", "of": {"nucleus": "237Np"}, "method": {"name": "r²SCAN", "program": "dft", "known_error": "In our tests its isomer shifts missed 6 measured ones by 6 mm/s on average, of a range of 92."}, "notes": ["The parameters are for atoms at rest. They are calculated with harder PAW data than usual. Velocities are for the γ ray of 59.54 keV. They are calculated without the U, on the structure and in the magnetic order that r²SCAN+U gave. The coupling is eQVzz, for the ground level's tabulated quadrupole moment Q of +3886 mb (Stone, IAEA, INDC(NDS)-0833, 2021).", "The isomer shift is against NpAl₂, from the density at the nucleus by a straight line that is fitted to the measured shifts of 6 sites. So few sites, of which only one is in a metal, make the known error itself unsure. The one of Np(VI) was missed by 16 mm/s when it was left out of the fit. We haven't compared this nucleus's calculated couplings with measured ones.", "Spin–orbit coupling is left out, which can move the gradients at and beside Np. In our tests it moved some heavy elements' by next to nothing, and Bi's in Bi₂Se₃ by over half.", "The gradients are those of the magnetic state, whose order, uneven filling of the orbitals or slight distortion can give a site a gradient or an asymmetry that the structure's symmetry forbids.", "The line was fitted to shifts from −57 to +35 mm/s, so one outside that range may be further off.", "The remaining notes are on the crystal's structure and ground state.", "The ground state's moments on neptunium are the spins alone, without the orbital moments that spin–orbit coupling brings. The real moments on neptunium, and their order, may be quite different, or they may vanish.", "In our tests on oxides, the gap in r²SCAN with a U missed measured ones by 0.5 eV on average, and was about as often too wide as too narrow.", "With spin–orbit coupling a gap in r²SCAN+U is usually too narrow, so it needn't be nearer the real one than the gap without.", "r²SCAN+U can choose the wrong magnetic order, or give one to a crystal that really has none."], "caution": "The crystal's structure or ground state is in some doubt; see the notes after the results.", "values": {"sites": {"Np": {"isomer_shift_mm_per_s": -60, "quadrupole_coupling_mm_per_s": null}}}, "structure": {"cell": {"a": 5.282, "c": 9.726}, "sites": [["Y", "2b", 0, 0, 0], ["Cr", "2c", "1/3", "2/3", 0.25], ["Np", "2d", "2/3", "1/3", 0.25], ["O", "12i", 0.0118, 0.3579, 0.1383]], "relaxed_in": "r²SCAN+U (U = 1 eV on Cr and 1 eV on Np)", "starting_structure": "a calculated one from the Alexandria database"}, "ground_state": {"method": "r²SCAN+U", "program": "dft", "energy_above_hull_meV_per_atom": 35, "magnetic_order": "ferromagnetic", "kind_of_order_is_decided_in_this_method": false}, "notes_on_the_results": {"notes": ["At Np the calculation gives a quadrupole coupling eQVzz of +65.50 mm/s, from Vzz = +33.5 along c and η = 0, with Vzz in 10²¹ V/m².", "No quadrupole coupling is given as a value, since the f shell may be partly filled, and this calculation can't be relied on for which of its orbitals are filled.", "No hyperfine field is given, since at Np it usually comes mostly from the 5f electrons' orbital moment, which needs spin–orbit coupling.", "The remaining notes are on the crystal's structure and ground state.", "The magnetic order is undecided, since the lowest states are too close to rank with confidence.", "The gap depends on the order: in r²SCAN+U and on the same k-points, another state, with opposed spins and no net moment, has a gap that is 0.12 eV wider.", "The electrons with a U may settle in several states, and this is the lowest that a search found in this cell."]}, "run_times": {"this_property": ["r²SCAN single point (18 atoms, 48 k-points, spin-polarised): 22 s on 4 vCPUs (Intel Xeon).", "r²SCAN single point (18 atoms, 196 k-points, spin-polarised): 19 s on 16 vCPUs (Intel Xeon).", "r²SCAN single point with electric field gradients (18 atoms, 196 k-points, spin-polarised, 800 eV cutoff): 64 s on 16 vCPUs (Intel Xeon).", "Together these used 24 vCPU-minutes."]}}